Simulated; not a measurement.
{"formula": "LuAl2", "space_group": "Fd-3m", "property": "relaxed structure and ground state", "method": {"name": "r²SCAN+D4", "program": "dft", "in_general": "The crystal is relaxed with density functional theory in a plane-wave PAW code, using r²SCAN+D4, with spin. That is r²SCAN, a meta-GGA functional, with the D4 correction for dispersion forces. DFT starts from a learned potential's guess (PET-MAD or PET-OMat) where that lies near the starting structure, and from the starting structure too where the guess goes far. A few collinear magnetic orders are tried wherever a moment survives, and the relaxation keeps the starting symmetry unless such an order lowers it. All this is at 0 K, for perfectly ordered crystals, without zero-point energy, spin–orbit coupling or a Hubbard U. D4 adds an attraction between pairs of atoms, whose strength goes by their elements, their numbers of neighbours and their estimated charges, and a term for triples. For many elements the pairs' strength can change abruptly with the number of neighbours, which put steps of up to 40 meV per atom in the energies of their measured crystals as we scaled the cells. Such steps turned up with Be, Na, Mg, K, Ca, Cr, Mn, Fe, Co, Ni, Rb, Sr, Tc, Ru, Pd, In, Sn, Cs, Ba, Eu, Re, Os, Tl and Pb, though seldom with some of them. Smaller ones, of up to about 7 meV per atom, also turned up with some of the other elements, most often Mo and W."}, "values": {"volume_Å3_per_atom": 18.87, "density_g_per_cm3": 6.71, "formation_energy_eV_per_atom": -0.544, "band_gap_eV": 0.0, "magnetic_order": "none"}, "structure": {"origin_choice": 2, "cell": {"a": 7.68}, "sites": [["Lu", "8a", 0.125, 0.125, 0.125], ["Al", "16d", 0.5, 0.5, 0.5]], "relaxed_in": "r²SCAN+D4", "starting_structure": "a calculated one from the Materials Project", "before_relaxation": {"space_group": "Fd-3m", "origin_choice": 2, "cell": {"a": 7.712}, "sites": [["Lu", "8a", 0.125, 0.125, 0.125], ["Al", "16d", 0.5, 0.5, 0.5]]}}, "notes_on_the_results": {"notes": ["Relaxed LuAl₂: space group Fd-3m, 6 atoms in the primitive cell, 18.87 Å³ per atom, 6.71 g/cm³", "Neighbours: Lu has 12 Al at 3.18 Å and 4 Lu at 3.33 Å. Al has 6 Al at 2.72 Å and 6 Lu at 3.18 Å [icosahedron].", "Formation energy: −0.544 eV per atom, from hcp Lu (space group P6_3/mmc, ferromagnetic in r²SCAN+D4, unlike the real metal; the moments lower it by about 25 meV per atom) and fcc Al (space group Fm-3m).", "Magnetism: no moments. No lower state came from starting with parallel or opposed spins.", "Band gap (r²SCAN+D4): none, so it is a metal. The density of states at the Fermi level, averaged over about 0.1 eV, is 0.57 per eV per atom."]}, "run_times": {"this_calculation": ["r²SCAN+D4 single point, 9 runs (6 atoms): from 4 s (7×7×7 k-mesh, light settings) to 7 s (5×5×5 k-mesh, spin-polarised) on 4 vCPUs (AMD EPYC), summing to 46 s.", "r²SCAN+D4 single point, 3 runs (12 atoms, spin-polarised, light settings): from 6 s to 9 s (both of those: 256 k-points) on 16 vCPUs (Intel Xeon), summing to 21 s.", "r²SCAN+D4 relaxation (6 atoms, 7×7×7 k-mesh, 4 steps): 7 s on 4 vCPUs (AMD EPYC).", "r²SCAN+D4 single point with band energies (6 atoms, 7×7×7 k-mesh, bands at 72 k-points): 6 s on 4 vCPUs (AMD EPYC).", "Together these used 9.5 vCPU-minutes."]}}